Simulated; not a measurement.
{"formula": "YPdAl", "space_group": "P2_1/m", "property": "orbital make-up of the electronic states", "method": {"name": "r²SCAN, with Löwdin's projections of the states", "program": "our DFT code", "known_error": "In our tests on 61 crystals, our DFT code and VASP agreed within 0.05 eV on a centre and 1 point on a share nine times in ten, but another choice of orbitals often changes a share by 10 to 60% of itself, and typically moves a centre by 0.1 eV, or by 0.3 for an early metal's d and 0.7 for a metal's p."}, "notes": ["Our DFT code projects the states on free atoms' orbitals, made orthogonal by Löwdin's method, and our own script averages over energy, so counts and shares are approximate.", "A shell's centre is the mean energy of the middle 80% of its filled states, over all its element's atoms, and its marks are the means around their 10% and 90% points. Its count includes its share of the bonds, so a formally empty shell has one too.", "Energies are from the Fermi level, and states are counted down to −12 eV, or −17 for Y 4d and Al 3p. A shell may have gaps between its marks, so its centre is a mean and needn't be a level. Weight in a distant band can pull a mark far out, and the centre too.", "Densities of states are of both spins, and are converged to about 5%, except beside narrow peaks and in dips. Those at the Fermi level are averaged over about 0.1 eV, so beside a steep edge they take in its tail.", "The rest of the states lies in shells that aren't named, such as most elements' outer s, or in no orbital, as between the atoms. Most metals' empty p shells aren't projected on, so their neighbours' counts and shares take in part of that weight.", "The d shell of Y is wide enough to take in part of the neighbours' states, so its weight in the filled states and at the Fermi level can be too high."], "caution": "The crystal's structure or ground state is in some doubt; see the notes after the results.", "values": {"filled_shells": {"Y 4d": {"electrons_per_atom": 2.0, "centre_eV": -2.35, "lower_mark_eV": -5.3, "upper_mark_eV": -0.3}, "Pd 4d": {"electrons_per_atom": 9.3, "centre_eV": -3.79, "lower_mark_eV": -4.7, "upper_mark_eV": -2.8}, "Al 3p": {"electrons_per_atom": 2.3, "centre_eV": -2.68, "lower_mark_eV": -5.6, "upper_mark_eV": -0.4}}, "states_at_the_fermi_level_per_eV_per_atom": 0.51, "mean_states_per_eV_per_atom_in_ranges_from_the_fermi_level": {"−1.5 to 0 eV": 0.51, "−0.3 to 0 eV": 0.51, "0 to 0.3 eV": 0.6, "0 to 1.5 eV": 0.58}, "shares_at_the_fermi_level_percent": {"Y 4d": 48, "Al 3p": 28, "Pd 4d": 9, "the rest": 15}, "states_at_the_fermi_level_per_eV_per_atom_of_its_element": {"Y 4d": 0.73, "Pd 4d": 0.14, "Al 3p": 0.43}}, "structure": {"cell": {"a": 7.065, "b": 4.258, "c": 11.912, "beta": 91.88}, "sites": [["Y", "2e", 0.0316, 0.25, 0.3737], ["Y", "2e", 0.156, 0.25, 0.0811], ["Y", "2e", 0.5367, 0.25, 0.2902], ["Pd", "2e", 0.2739, 0.25, 0.5741], ["Pd", "2e", 0.7311, 0.25, 0.0915], ["Pd", "2e", 0.7568, 0.25, 0.7567], ["Al", "2e", 0.1382, 0.25, 0.7991], ["Al", "2e", 0.5025, 0.25, 0.9183], ["Al", "2e", 0.6433, 0.25, 0.543]], "relaxed_in": "r²SCAN", "starting_structure": "a calculated one from the Alexandria database"}, "ground_state": {"method": "r²SCAN", "program": "our DFT code", "energy_above_hull_meV_per_atom": 21, "magnetic_order": "none"}, "notes_on_the_results": {"notes": ["Within 1.5 eV of the Fermi level the density of states, per eV and atom and averaged over about 0.1 eV, is highest (0.68) at +1.45 eV. Within 1.5 eV of the Fermi level it is lowest (0.39) at the lower end of that range.", "The remaining notes are on the crystal's structure and ground state.", "The crystal lies 21 meV per atom above another structure of this formula, one from the Materials Project in space group Pnma."]}, "run_times": {"this_property": ["Our DFT code, r²SCAN single point with density of states (18 atoms, 120 k-points, 960-point k-mesh for the density of states): 2.0 min on 16 vCPUs (Intel Xeon)."]}}